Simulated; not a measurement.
{"material": "amorphous Al₇₇Ge₁₃B₁₀ oxide", "nominal_atomic_percent": {"Al": 30.02, "B": 3.9, "Ge": 5.07, "O": 61.01}, "how_its_cells_were_made": "The learned potential PET-MAD-S 1.6 cooled 6 melts of about 100 atoms (starting temperature 3100 to 3500 K) at 84 to 98 K/ps, with its pressure corrected to DFT's, to 45% of their starting temperature, and then to 300 K in a few ps. VASP, in r²SCAN+rVV10 without spin, then relaxed each glass's atoms and volume at 0 K. Springs kept the hot anions from pairing. So fast a quench leaves more disorder than a real glass has, and the composition may really crystallise or unmix.", "cell": "Number 4 of 6. One cell's values scatter about the glass's.", "atoms_in_the_cell": {"Al": 30, "B": 4, "Ge": 5, "O": 61}, "structure": {"method": "A learned potential's quench, last relaxed in r²SCAN+rVV10 by our DFT code.", "cubic_cell_side_angstrom": 10.124, "positions_angstrom": {"Al": [[6.68, 8.73, 7.95], [3.64, 7.9, 8.11], [0.61, 6.59, 6.17], [9.81, 4.21, 7.77], [4.9, 3.2, 9.49], [8.64, 10.09, 9.2], [5.48, 6.18, 9.52], [6.9, 9.23, 1.34], [2.21, 3.17, 10.04], [3.8, 5.16, 1.85], [3.31, 0.41, 9.16], [7.12, 2.58, 6.34], [1.04, 3.49, 2.64], [5.54, 5.22, 6.87], [6.06, 7.84, 4.88], [0.49, 1.06, 0.56], [3.83, 9.78, 5.75], [8.19, 3.02, 0.21], [8.38, 5.03, 5.43], [2.51, 4.31, 7.46], [3.54, 6.52, 5.49], [6.56, 2.26, 1.99], [0.15, 8.49, 1.22], [5.66, 4.27, 4.08], [1.78, 6.53, 3.15], [6.66, 6.42, 2.11], [8.15, 9.85, 5.84], [5.82, 0.83, 4.07], [8.6, 5.84, 0.28], [2.09, 0.24, 3.03]], "B": [[1.0, 9.5, 5.62], [8.14, 6.54, 7.54], [5.6, 1.06, 8.17], [8.52, 4.25, 2.9]], "Ge": [[1.51, 6.54, 9.73], [8.92, 7.77, 3.63], [3.77, 8.12, 1.37], [1.43, 1.58, 7.02], [3.26, 2.68, 4.63]], "O": [[2.32, 2.84, 6.11], [1.99, 4.97, 2.31], [2.11, 1.3, 9.97], [5.61, 8.03, 1.63], [2.1, 2.11, 3.38], [0.66, 0.05, 2.04], [3.81, 4.24, 4.2], [7.17, 1.16, 5.26], [5.25, 6.28, 5.14], [6.56, 0.52, 2.36], [8.4, 5.48, 2.06], [5.63, 2.56, 3.4], [2.74, 0.4, 7.4], [7.17, 7.26, 3.63], [1.92, 6.44, 4.89], [3.42, 9.69, 2.15], [5.33, 7.34, 8.21], [0.6, 2.63, 8.13], [0.38, 0.61, 6.01], [0.04, 9.53, 9.86], [5.49, 5.16, 2.49], [7.86, 7.46, 8.43], [0.39, 7.55, 2.83], [9.97, 6.87, 0.13], [8.25, 10.05, 7.55], [7.04, 8.46, 6.15], [8.84, 4.36, 9.4], [8.15, 3.09, 2.04], [3.77, 3.63, 0.81], [8.93, 1.5, 10.04], [8.98, 9.31, 4.41], [8.46, 8.43, 1.81], [3.48, 6.94, 2.8], [1.04, 4.88, 6.74], [0.66, 8.37, 6.21], [6.46, 2.05, 7.86], [9.41, 6.06, 7.45], [5.89, 3.77, 5.86], [7.52, 4.43, 4.02], [3.73, 5.41, 6.87], [0.78, 2.85, 1.05], [3.3, 3.17, 8.53], [3.71, 8.9, 9.61], [4.25, 1.3, 5.07], [5.16, 9.31, 4.52], [7.26, 5.85, 6.69], [1.62, 4.82, 9.36], [2.05, 7.17, 8.21], [5.36, 10.0, 7.49], [2.12, 9.71, 4.74], [4.02, 6.33, 0.39], [5.55, 4.67, 8.62], [3.65, 8.12, 6.34], [4.8, 1.33, 9.28], [9.33, 6.45, 4.93], [9.79, 4.04, 3.52], [6.41, 2.88, 0.35], [7.04, 9.52, 9.73], [8.62, 3.59, 6.5], [1.94, 7.7, 0.91], [6.9, 6.25, 0.35]]}}, "density": {"method": "The volume that VASP's r²SCAN+rVV10 gave after the learned potential's quench.", "known_error": "It was 4% from the measured density (root mean square) in 45 oxide glasses and dense films.", "g_per_cm3": 3.51}, "thermal_conductivity": {"method": "Calculated by the harmonic theory of Allen and Feldman, in r²SCAN+rVV10 without spin, by our plane-wave PAW DFT code. That relaxed the cell's atoms again at its volume, to 0.003 eV/Å, and found its force constants by perturbation theory, at 500 eV and Γ. They were interpolated to 4×4×4 wavevectors, with the long-ranged forces of the Born charges. A mode's diffusivity sums its couplings to the others by the heat flux, and we gave that sum's delta function a Gaussian's standard deviation of 1.5 meV, which is four spacings of the lower half of the modes. The modes have Bose–Einstein statistics, and the structure is frozen at every temperature. Anharmonicity, the long free paths of sound waves, any electrons' heat and a film's interfaces are left out.", "known_error": "It usually reads low, and it failed its check on films. For about 55 bulk oxide glasses at room temperature, it gave a median 0.8 of the measured value, and 0.65 to 1.1 for eight in ten. About a quarter of those were measured as diffusivities, which we multiplied by our own heat capacities. For 19 oxide and nitride films the median was 0.8 too, but that range was 0.5 to 1.6, and it predicted the changes between one laboratory's films no better than assuming none. In–Zn and In–Ga–Zn oxides read 0.45 to 0.75, and no oxide of Hf or Zr could be checked. Other temperatures are nearly unchecked, and the cold values can be much lower still, as Si₃N₄'s was at 100 K.", "at_300_k_w_per_m_k": 1.35, "along_x_y_and_z_at_300_k_w_per_m_k": [1.3, 1.43, 1.31], "by_temperature_w_per_m_k": {"100 K": 0.521, "150 K": 0.823, "200 K": 1.05, "250 K": 1.22, "300 K": 1.35, "400 K": 1.51, "500 K": 1.6, "600 K": 1.66}}, "dielectric_response": {"method": "Perturbation theory in r²SCAN+rVV10 by our DFT code, on a shifted 2×2×2 mesh, with the ions' part from the harmonic modes at Γ. One soft mode can dominate that part in a cell.", "known_error": "These weren't themselves checked against measurements. In 356 oxide cells both constants were a median 2% above those of a method in VASP, whose static constant erred by about 25% against measured oxides. That one was 1.6 to 1.8 times too high for five of nine films with much La or Zr, and only 0.4 to 0.6 of the four highest measured constants, those of Nb₂O₅, SrTa₂O₆, LaLuO₃ and a bismuth borate.", "electronic_dielectric_constant": 2.93, "static_dielectric_constant": 9.72, "mean_born_charges_e": {"Al": 2.86, "B": 2.26, "Ge": 3.51, "O": -1.84}}, "run_times": ["r²SCAN+rVV10 relaxation, perturbation theory with a field and Allen–Feldman sums in our DFT code (100 atoms): 389 s on 16 vCPUs (AMD EPYC)."]}